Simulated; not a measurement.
{"material": "amorphous SiO₂/largely crystalline HfO₂ with an oxide layer of 50% Na and 50% Ti", "family": "dipole layers between amorphous silica and largely crystalline hafnia", "design": {"dopant": "Ti", "codopant": "Na", "share": 50}, "added_cations_1e14_per_cm2": {"Na": 3.63, "Ti": 3.63}, "method": "Learned potentials made this structure. NEP89 quenched the two films, and PET-MAD relaxed them, and then, with every mass set to 25 u, melted the middle of the stack at 5000 K, held it at 3200 K for 4.5 ps, cooled it to 1400 K in 9 ps and then to 100 K, and relaxed it. r²SCAN at 500 eV (PAW, Γ point, dipole correction) then relaxed it for up to 12 steps, towards 0.12 eV/Å. Atoms tagged 0 stayed where the potentials put them, and those tagged 2 moved as one body. The undoped stacks' and crystalline oxides' values were calculated beforehand in the DFT code, with the same PAW files. A threshold shift is the vacuum step of a blank, which is the same stack with a layer of HfO₂, less this stack's.", "check_against_measurements": "This method missed its check: for six elements, differences between mean shifts were 0.32 V off, where 0.25 was allowed and predicting no change gives 0.44. That supports a large change's direction, and not its size. The other quantities are unchecked. No measured shift was compared for Na. Measured with Ti alone, in other stacks: about +0.25 V for 1 nm of its oxide (Maeng et al., Applied Physics Letters 96, 082905, 2010).", "limits": "There is no silicon channel, gate metal or fixed charge, and the layer was put at the interface by hand. The potentials have no explicit long-range electrostatics. PET-MAD's energies favour large dipoles more than r²SCAN's do, so it probably exaggerates differences between layers. The slab's free faces can set its gap. The melt's height is fixed by an assumed volume for each oxide, which the added thickness mostly repeats.", "note": "This is one small glass. Its step scatters from glass to glass by 0.6 to 1.2 V, depending on the layer, so only the mean of many is a prediction. A state's shares are as the DFT code divides it among the atoms, and another division would give other shares.", "zero_of_the_shifts": "The blank only adds HfO₂ to HfO₂, which should shift nothing, yet its vacuum step lies 0.26 ± 0.05 V from that of the stack with no layer, for an unknown cause. So the zero of these shifts is unsure by about that much, and those from the blank were mostly more negative than the measured ones.", "threshold_shift_of_all_cells_V": {"mean": -0.97, "standard_error": 0.075, "cells": 127, "mean_from_the_stack_with_no_layer": -0.704}, "r2SCAN": {"vacuum_step_hafnia_less_silica_eV": -0.826, "slab_gap_eV": 2.918, "highest_filled_state_shares": {"Si": 0.0, "O": 0.94, "Hf": 0.05, "Ti": 0.0, "Na": 0.0}, "lowest_empty_state_shares": {"Si": 0.01, "O": 0.21, "Hf": 0.04, "Ti": 0.74, "Na": 0.0}, "threshold_shift_V": -0.682, "largest_force_left_eV_per_angstrom": 0.354, "dopants": {"Na": {"effective_coordination_number": 4.03, "oxygen_bond_angstrom": 2.393, "share_of_its_oxygens_on_Si": 0.56, "share_of_its_oxygens_on_Hf": 0.44}, "Ti": {"effective_coordination_number": 4.88, "oxygen_bond_angstrom": 1.92, "share_of_its_oxygens_on_Si": 0.45, "share_of_its_oxygens_on_Hf": 0.6}}, "Si_O_Si_bridges": 42, "oxygens_on_one_Si": 12, "O_O_bonds": 0}, "structure_from_the_learned_potentials": {"cell_angstrom": [10.5, 10.5, 28.0], "elements": "Si O O O O O O Si O Si O O Si O Si Si O O O O O O O Si O Si Si Si O Si O O Si O Si O O O Si Si O O O O O O Si Si O O O O O O Si Si O O O O O Si Si O O O O Si O Si O Si O Hf Hf O Hf Hf Hf O O Hf Hf O O Hf Hf O Hf O O O O O O O Hf O Hf Hf O O O Hf O O O O O O Hf O O Hf O O O Hf O O O Hf O O O Hf O Hf O O O O O O O Hf Hf O Hf Hf O O O O O Ti O Ti O O O O Ti O Na Ti O Na O Na Na O", "tags": "000101010101000101100110101010011100000101101001111000110010110010111110122221212221221211212122211112212211221111111222222112211121212112212111111111111111111111", "positions_angstrom": [[4.192, 7.309, 6.187], [10.113, 2.678, 6.863], [5.676, 0.878, 5.065], [3.132, 6.492, 14.533], [7.445, 2.252, 6.571], [4.472, 4.413, 11.759], [2.158, 2.069, 6.342], [3.931, 5.782, 11.136], [2.629, 6.923, 5.96], [9.182, 3.102, 13.257], [1.363, 6.406, 8.288], [2.379, 5.763, 10.708], [7.486, 5.762, 8.522], [6.693, 7.176, 8.408], [5.198, 10.013, 5.884], [8.135, 0.349, 9.666], [8.448, 8.192, 6.321], [7.677, 5.115, 9.979], [0.818, 7.823, 10.577], [10.499, 6.681, 5.92], [5.989, 3.708, 5.197], [3.154, 2.554, 10.765], [2.263, 8.276, 12.799], [3.377, 1.341, 7.137], [0.779, 10.152, 12.004], [1.363, 6.176, 6.66], [10.461, 0.955, 11.555], [5.959, 2.256, 5.948], [6.381, 9.588, 12.353], [1.162, 3.162, 7.023], [6.44, 9.789, 6.906], [10.325, 5.366, 10.309], [1.075, 6.349, 9.906], [9.022, 0.414, 11.008], [8.837, 1.728, 7.168], [5.156, 6.067, 5.828], [8.263, 9.516, 8.724], [6.666, 4.734, 7.568], [5.213, 7.354, 9.025], [1.986, 6.403, 15.707], [4.788, 8.552, 5.281], [5.031, 2.269, 12.897], [4.806, 6.015, 9.798], [4.737, 2.256, 7.048], [6.561, 0.496, 10.098], [1.644, 3.34, 8.579], [6.424, 5.077, 5.974], [5.621, 9.911, 10.972], [2.596, 3.19, 13.323], [4.293, 0.09, 11.608], [9.441, 4.45, 14.17], [8.926, 6.031, 7.838], [8.643, 1.626, 8.776], [3.774, 10.405, 6.554], [3.738, 3.026, 12.212], [8.906, 5.115, 11.071], [4.245, 7.67, 7.785], [7.83, 5.786, 5.473], [5.273, 8.632, 10.017], [1.404, 4.589, 6.337], [6.181, 8.012, 17.813], [0.862, 8.545, 12.059], [8.938, 6.659, 6.328], [8.978, 0.225, 6.556], [10.33, 2.011, 12.788], [2.813, 1.052, 8.635], [10.212, 8.005, 13.037], [2.1, 2.141, 9.622], [0.749, 1.618, 10.311], [3.563, 7.621, 13.458], [8.629, 6.193, 12.201], [8.029, 9.513, 7.113], [7.522, 3.595, 19.289], [9.54, 1.302, 22.508], [4.293, 9.135, 21.407], [0.794, 7.696, 22.932], [6.041, 1.3, 22.509], [0.338, 2.631, 17.617], [9.54, 6.551, 22.507], [4.492, 3.032, 15.713], [2.542, 8.019, 21.115], [7.79, 9.138, 21.41], [2.542, 6.548, 22.504], [4.561, 8.714, 14.083], [0.788, 5.256, 22.874], [0.792, 3.885, 21.406], [9.622, 5.681, 18.756], [7.786, 5.258, 22.88], [2.806, 0.868, 18.877], [3.65, 6.746, 18.69], [7.792, 2.45, 22.934], [7.056, 2.777, 16.409], [6.042, 2.771, 21.119], [0.882, 2.175, 15.775], [7.793, 7.7, 22.935], [4.291, 7.697, 22.933], [7.79, 3.888, 21.408], [2.184, 7.794, 16.564], [7.993, 8.311, 16.551], [6.004, 3.148, 18.198], [4.132, 9.343, 19.303], [2.542, 2.768, 21.113], [4.289, 2.447, 22.933], [2.716, 2.314, 15.103], [7.787, 0.009, 22.883], [9.53, 0.049, 20.923], [5.022, 1.32, 18.527], [1.028, 6.588, 18.665], [0.794, 2.447, 22.932], [2.537, 0.044, 20.922], [2.552, 4.938, 18.619], [7.854, 6.475, 19.411], [3.343, 0.573, 14.458], [5.99, 9.979, 18.737], [0.734, 1.224, 19.04], [2.473, 10.089, 17.513], [7.863, 9.62, 19.362], [0.792, 9.135, 21.406], [9.54, 8.023, 21.119], [6.037, 0.048, 20.923], [0.788, 0.006, 22.876], [4.291, 3.886, 21.406], [2.538, 5.294, 20.921], [6.863, 10.217, 16.934], [6.31, 5.106, 17.34], [6.042, 6.548, 22.508], [6.036, 5.297, 20.921], [5.988, 6.306, 18.914], [6.588, 4.501, 14.48], [0.694, 4.12, 19.223], [4.292, 0.006, 22.878], [8.695, 6.429, 17.074], [6.042, 8.022, 21.119], [4.475, 4.217, 19.177], [9.529, 5.298, 20.922], [7.97, 0.851, 15.673], [7.935, 4.835, 16.022], [9.541, 2.773, 21.119], [2.542, 1.299, 22.506], [9.759, 10.269, 18.786], [4.291, 5.255, 22.877], [9.46, 4.135, 17.295], [9.637, 8.859, 17.413], [0.905, 9.114, 19.352], [9.293, 1.176, 17.319], [9.555, 6.49, 13.867], [2.495, 2.697, 17.921], [5.946, 2.855, 14.658], [8.696, 3.635, 11.751], [8.645, 9.617, 15.115], [0.518, 6.457, 15.026], [6.095, 0.794, 14.672], [2.278, 8.081, 18.429], [4.361, 6.899, 12.225], [4.043, 9.365, 16.13], [4.896, 0.06, 13.446], [8.07, 6.882, 14.833], [0.581, 9.411, 15.618], [8.094, 2.222, 14.054], [6.515, 2.936, 10.903], [6.676, 7.447, 12.997], [2.237, 5.088, 16.617]]}, "structure_after_r2SCAN": {"cell_angstrom": [10.5, 10.5, 28.0], "elements": "Si O O O O O O Si O Si O O Si O Si Si O O O O O O O Si O Si Si Si O Si O O Si O Si O O O Si Si O O O O O O Si Si O O O O O O Si Si O O O O O Si Si O O O O Si O Si O Si O Hf Hf O Hf Hf Hf O O Hf Hf O O Hf Hf O Hf O O O O O O O Hf O Hf Hf O O O Hf O O O O O O Hf O O Hf O O O Hf O O O Hf O O O Hf O Hf O O O O O O O Hf Hf O Hf Hf O O O O O Ti O Ti O O O O Ti O Na Ti O Na O Na Na O", "tags": "000101010101000101100110101010011100000101101001111000110010110010111110122221212221221211212122211112212211221111111222222112211121212112212111111111111111111111", "positions_angstrom": [[4.192, 7.309, 6.187], [10.113, 2.678, 6.863], [5.676, 0.878, 5.065], [3.327, 6.199, 14.333], [7.445, 2.252, 6.571], [4.45, 4.294, 11.634], [2.158, 2.069, 6.342], [3.936, 5.681, 11.016], [2.629, 6.923, 5.96], [9.186, 2.775, 13.109], [1.363, 6.406, 8.288], [2.376, 5.6, 10.626], [7.486, 5.762, 8.522], [6.693, 7.176, 8.408], [5.198, 10.013, 5.884], [8.067, 0.359, 9.634], [8.448, 8.192, 6.321], [7.695, 5.038, 9.941], [0.631, 7.513, 10.645], [10.499, 6.681, 5.92], [5.989, 3.708, 5.197], [2.842, 2.515, 10.904], [2.127, 8.008, 12.826], [3.377, 1.341, 7.137], [0.691, 9.897, 11.855], [1.363, 6.176, 6.66], [10.445, 0.745, 11.414], [5.959, 2.256, 5.948], [6.247, 9.785, 12.244], [1.162, 3.162, 7.023], [6.44, 9.789, 6.906], [10.377, 5.008, 10.106], [1.041, 6.139, 9.869], [8.926, 0.319, 10.99], [8.837, 1.728, 7.168], [5.156, 6.067, 5.828], [8.263, 9.516, 8.724], [6.666, 4.734, 7.568], [5.213, 7.354, 9.025], [2.125, 5.917, 15.4], [4.788, 8.552, 5.281], [4.887, 2.126, 12.781], [4.812, 5.954, 9.69], [4.737, 2.256, 7.048], [6.47, 0.541, 9.972], [1.644, 3.34, 8.579], [6.424, 5.077, 5.974], [5.506, 9.976, 10.846], [2.663, 3.342, 13.483], [4.086, 0.016, 11.413], [9.349, 4.09, 14.072], [8.926, 6.031, 7.838], [8.643, 1.626, 8.776], [3.774, 10.405, 6.554], [3.613, 3.022, 12.242], [8.985, 4.822, 10.926], [4.245, 7.67, 7.785], [7.83, 5.786, 5.473], [5.265, 8.635, 9.975], [1.404, 4.589, 6.337], [6.093, 7.5, 17.546], [0.731, 8.298, 12.081], [8.938, 6.659, 6.328], [8.978, 0.225, 6.556], [10.447, 1.844, 12.611], [2.813, 1.052, 8.635], [10.096, 7.872, 13.146], [2.007, 2.084, 9.605], [0.658, 1.362, 10.099], [3.562, 7.457, 13.327], [8.922, 5.922, 12.06], [8.029, 9.513, 7.113], [7.36, 2.946, 18.978], [9.434, 0.651, 22.187], [4.186, 8.484, 21.086], [0.688, 7.045, 22.61], [5.935, 0.649, 22.188], [0.115, 2.112, 17.356], [9.434, 5.9, 22.186], [4.525, 2.721, 15.865], [2.436, 7.368, 20.794], [7.684, 8.487, 21.089], [2.436, 5.897, 22.183], [4.399, 8.68, 13.923], [0.682, 4.605, 22.553], [0.685, 3.234, 21.084], [9.568, 5.192, 18.514], [7.68, 4.607, 22.559], [2.674, 0.323, 18.587], [3.614, 6.144, 18.45], [7.686, 1.799, 22.613], [7.059, 2.36, 16.138], [5.936, 2.12, 20.798], [0.65, 1.891, 15.492], [7.687, 7.048, 22.614], [4.185, 7.046, 22.612], [7.684, 3.237, 21.087], [2.202, 7.237, 16.362], [7.872, 7.867, 16.315], [5.839, 2.588, 17.847], [3.999, 8.722, 18.972], [2.436, 2.117, 20.792], [4.183, 1.796, 22.612], [2.557, 2.339, 15.244], [7.68, -0.642, 22.562], [9.423, -0.602, 20.602], [4.827, 0.732, 18.226], [1.007, 6.005, 18.381], [0.688, 1.796, 22.611], [2.431, -0.607, 20.601], [2.472, 4.403, 18.35], [7.776, 5.956, 19.189], [3.208, 0.644, 14.371], [5.89, 9.413, 18.473], [0.626, 0.683, 18.762], [2.347, 9.576, 17.21], [7.796, 8.988, 19.012], [0.686, 8.484, 21.085], [9.434, 7.372, 20.798], [5.931, -0.603, 20.602], [0.682, -0.645, 22.554], [4.185, 3.235, 21.085], [2.432, 4.643, 20.6], [6.722, 9.818, 16.717], [6.244, 4.616, 17.126], [5.936, 5.897, 22.186], [5.929, 4.646, 20.6], [5.925, 5.784, 18.671], [6.528, 4.12, 14.277], [0.628, 3.538, 18.928], [4.186, -0.646, 22.557], [8.66, 6.013, 16.87], [5.936, 7.37, 20.798], [4.308, 3.551, 18.899], [9.423, 4.647, 20.601], [7.812, 0.436, 15.378], [7.88, 4.439, 15.8], [9.435, 2.121, 20.798], [2.436, 0.648, 22.185], [9.684, 9.723, 18.466], [4.185, 4.604, 22.556], [9.344, 3.688, 17.093], [9.592, 8.48, 16.941], [0.802, 8.52, 19.017], [9.158, 0.673, 17.046], [9.59, 6.144, 13.769], [2.34, 2.131, 17.472], [5.78, 2.549, 14.583], [8.68, 3.369, 11.614], [8.186, 9.132, 14.75], [0.687, 5.944, 14.677], [5.906, 0.566, 14.55], [2.291, 7.557, 18.169], [4.326, 6.865, 12.026], [4.227, 9.543, 15.931], [4.613, 0.024, 13.257], [8.03, 6.474, 14.639], [0.79, 8.963, 15.4], [8.137, 1.77, 13.792], [6.417, 2.9, 11.053], [7.383, 8.097, 13.005], [2.337, 4.532, 16.243]]}, "run_times": ["melt and quench of 2 cells with the learned potential PET-MAD, 64 runs (162 atoms): 1,758 to 5,861 s each on 4 vCPUs (AMD EPYC, Intel Xeon).", "r²SCAN relaxation, 127 runs (162 atoms): 90 to 885 s each on 16 vCPUs (AMD EPYC, Intel Xeon).", "HSE06 single point, 4 runs (162 atoms): 445 to 780 s each on 16 vCPUs (AMD EPYC, Intel Xeon)."]}